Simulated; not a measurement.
{"formula": "NbPd4Cu", "space_group": "C2/m", "property": "electric field gradients and quadrupole couplings", "method": {"name": "r²SCAN", "program": "our DFT code", "known_error": "In our tests on 74 crystals, 83 quadrupole couplings of various elements lay typically 10% from the measured ones, and within 25% four times in five, though small ones can be far off."}, "notes": ["The gradients are for atoms at rest. Vzz is the tensor's principal value of largest size. A coupling is the size of eQVzz/h, for the isotope's tabulated quadrupole moment Q (Stone, IAEA, INDC(NDS)-0833, 2021). A site's number counts its element's sites in the structure's order."], "caution": "Some of these results are doubtful; see the notes after them.", "structure": {"cell": {"a": 9.143, "b": 3.655, "c": 5.608, "beta": 109.1}, "sites": [["Nb", "2a", 0, 0, 0], ["Pd", "4i", 0.3376, 0, 0.1721], ["Pd", "4i", 0.3451, 0, 0.6678], ["Cu", "2c", 0, 0, 0.5]], "relaxed_in": "r²SCAN", "starting_structure": "a calculated one from the Alexandria database"}, "values": {"sites": {"Nb": {"Vzz_1e21_V_per_m2": 3.83, "asymmetry": 0.37, "isotope": "93Nb", "quadrupole_coupling_size_MHz": 29.7, "highest_NQR_line_MHz": 4.89}, "Pd1": {"Vzz_1e21_V_per_m2": -4.56, "asymmetry": 0.04, "isotope": "105Pd", "quadrupole_coupling_size_MHz": 72.7, "highest_NQR_line_MHz": 21.8}, "Pd2": {"Vzz_1e21_V_per_m2": -9.69, "asymmetry": 0.35, "isotope": "105Pd", "quadrupole_coupling_size_MHz": 155, "highest_NQR_line_MHz": 45.3}, "Cu": {"Vzz_1e21_V_per_m2": 4.42, "asymmetry": 0.15, "Vzz_axis": "along c (towards a neighbouring Nb)", "isotope": "63Cu", "quadrupole_coupling_size_MHz": 23.5, "highest_NQR_line_MHz": 11.8}}}, "ground_state": {"method": "r²SCAN", "program": "our DFT code", "energy_above_hull_meV_per_atom": 32, "magnetic_order": "none"}, "notes_on_the_results": {"notes": ["By Löwdin's projections, Cu's d orbitals hold 9.72 electrons, and dxy + dx²−y² − (dxz + dyz)/2 − dz² is +0.08, with z along the axis of Vzz. These counts move charge from anions to cations, so they compare only between sites with like neighbours, and to about 0.03 electron. A positive imbalance makes Vzz more positive, but uneven p orbitals, which aren't counted, often outweigh it.", "The gradient at Pd1 and Pd2 is what is left of large parts that cancel. In our repeats of gradients over 0.3 × 10²¹ V/m² that passed our other checks, our DFT code's and VASP's sizes differed by over a quarter at 3 of 36 sites of Pd and 12 of 55 of Pt.", "At Nb, Pd1 and Pd2, a coarser mesh of k-points may change the gradient by up to a quarter, or by 0.04 × 10²¹ V/m² where it is small."]}, "run_times": {"this_property": ["Our DFT code, r²SCAN single point with electric field gradients, 2 runs (6 atoms): 23 s (2,160 k-points) and 35 s (4,500 k-points) on 16 vCPUs (AMD EPYC).", "Our DFT code, r²SCAN single point (6 atoms, 972 k-points): 44 s on 4 vCPUs (AMD EPYC).", "Together these used 18 vCPU-minutes."]}}